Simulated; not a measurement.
{"formula": "Ti2Pd2InSb", "space_group": "I-42d", "property": "elastic stiffness", "method": {"name": "r²SCAN, from the stresses under strains of about 1% with the atoms relaxed, at 0 K", "program": "dft", "known_error": "In our tests of r²SCAN on semiconductors and insulators without moments, the bulk modulus was typically 6% from the measured one (167 crystals), and the shear modulus 4%, mostly too high (57)."}, "notes": ["The constants are the independent ones, in Voigt's notation, with x along a and y in the plane of a and b.", "The first three moduli are a polycrystal's, as Hill's means of Reuss's and Voigt's bounds, and they give the sound speeds and the Debye temperature. The hydrostatic bulk modulus is a single crystal's, in the limit of zero pressure. The minimum conductivity is Cahill's estimate of what vibrations alone would carry in the same solid fully disordered, at high temperature, and isn't the crystal's.", "An elastically stable crystal can still have unstable vibrations.", "The values leave out spin–orbit coupling.", "The remaining notes are on the crystal's structure and ground state.", "In an intermetallic compound, boride, carbide or silicide of a transition metal, the gap in r²SCAN can be too wide as well as too narrow."], "values": {"bulk_modulus_GPa": 128, "shear_modulus_GPa": 49.2, "young_modulus_GPa": 131, "poisson_ratio": 0.33, "elastically_stable": true, "elastic_constants_GPa": {"C11": 180, "C12": 102, "C13": 102, "C33": 176, "C44": 58.5, "C66": 58.4}, "density_g_per_cm3": 7.69, "hydrostatic_bulk_modulus_GPa": 128, "bulk_modulus_bounds_GPa": [128, 128], "shear_modulus_bounds_GPa": [48.2, 50.3], "universal_anisotropy_index": 0.23, "bulk_over_shear_modulus": 2.59, "young_moduli_along_x_y_z_GPa": [105, 105, 101], "linear_compressibilities_along_x_y_z_per_TPa": [2.58, 2.58, 2.68], "longitudinal_sound_speed_km_per_s": 5.01, "transverse_sound_speed_km_per_s": 2.53, "mean_sound_speed_km_per_s": 2.84, "debye_temperature_K": 313, "minimum_lattice_thermal_conductivity_W_per_m_K": 0.77}, "structure": {"cell": {"a": 6.166, "c": 12.382}, "sites": [["Ti", "8c", 0, 0, 0.2454], ["Pd", "8d", 0.256, 0.25, 0.125], ["In", "4a", 0, 0, 0], ["Sb", "4b", 0, 0, 0.5]], "relaxed_in": "r²SCAN", "starting_structure": "a calculated one from the Open Quantum Materials Database"}, "ground_state": {"method": "r²SCAN", "program": "dft", "energy_above_hull_meV_per_atom": 7, "magnetic_order": "none"}, "run_times": {"this_property": ["r²SCAN relaxation in a fixed cell for the elastic constants, 4 runs (12 atoms, 245 k-points, 4 steps): 23 to 44 s each on 16 vCPUs (AMD EPYC), summing to 2.3 min."]}}